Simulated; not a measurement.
{"what": "the Al 2p and O 1s XPS lines at a defect", "defect": "a vacancy of O", "place": "3.0 Å into the amorphous Al₂O₃ from interface 1, the Ga face, (0001), of Al₀.₂₅Ga₀.₇₅N under Al₂O₃", "stack": "Al₂O₃ on Al₀.₂₅Ga₀.₇₅N(0001)", "series": ["XPS lines: the O vacancy in a stack of Al₂O₃ on Al₀.₂₅Ga₀.₇₅N(0001), by its depth at interface 1, the Ga face, (0001), of Al₀.₂₅Ga₀.₇₅N under Al₂O₃"], "model": "The clean cell has 285 atoms and is 11.5 × 11.5 Å in the plane. It repeats 13 Å of Al₀.₂₅Ga₀.₇₅N and 11 Å of amorphous Al₂O₃, with no vacuum. The cell is a periodic stack of 13 Å of Al₀.₂₅Ga₀.₇₅N(0001), at GaN's r²SCAN lattice in the plane, and 11 Å of amorphous Al₂O₃, of about 3.2 g/cm³. The alloy's Al atoms lie at random, while its band edges are those of an ordered crystal. The channel's two faces have 12 N–Al, 10 Ga–O, 4 Al–O, 3 N–H and 1 Ga–H bonds. The film has just enough oxygen to close every shell. The learned potentials NEP89 and PET-MAD melted the film and cooled it over about 110 ps, with restraints that kept the faces' chosen bonds, the layers and a small dipole, and hindered its crystallising. It was chosen from several such quenches for a clean gap and a weak field in the channel, in r²SCAN, as Al₂O₃ on GaN(0001), whose elements were then changed. r²SCAN made and undid 24 defects in it, to let it settle, and relaxed its atoms and its period. A real interface has many local structures, and this is only one model. The disorder of so small a cell leaves a built-in field of about 0.6 V/nm in the film, in HSE06, which shifts its levels with depth. The Al₂O₃ has partly ordered, following the crystal, with its O in five planes, so it is no true glass, though its band edges are taken as the glass's.", "method": "XPS binding energies by ΔSCF in VASP 6.6.1, with plane waves to 420 eV and PAW potentials, in the screened hybrid HSE06, the meta-GGA r²SCAN and the GGA PBEsol, each self-consistent. A binding energy is the total energy with one core electron taken from one atom, less the ground state's, with the atoms held. The valence electrons relax about the hole. The hole is spherical and has no spin, and the other core electrons are frozen, so there are no multiplets, spin–orbit splittings, satellites or widths. The structures were relaxed beforehand in our DFT code's HSE06. The runs have the one k-point (¼, ¼, ¼). The electron leaves the cell, and the hole's periodic images are removed by this study's own solution of Komsa and Pasquarello's model, with the layers' calculated optical permittivities. That leaves a lone hole at its nearest interface, with the thick layer on each side going on for ever, and with any layer of under 8.5 Å between them as it is. No layer has free carriers. The defect has the lowest form that a search found near its site, from starts that were built by rule or proposed by learned potentials. It's named as it was built, and its bonds show what it became. Only a few of the added and near atoms have a hole. Most near ones were picked for a bond to an added atom or for the largest change of their potential in our DFT code, so they aren't typical. Each charge has the spin that a search for lower electronic states found in our DFT code, and keeps it with the hole. Of the charges that stayed at the defect, those given are up to three that HSE06 has lowest as the Fermi level crosses the gap of Al₀.₂₅Ga₀.₇₅N, with the one at its top, and the neutral one of a bare O vacancy. None under −4 was tried, and those over +4 only for some impurities and added protons. The defect's own images are removed by that model too, with static permittivities, and its cell is lined up with the clean stack at the far atoms. The PAW files are Al_GW, Ga_d, H, N and O. VASP's warning from BRMIX comes once, as a charged cell's run starts from neutral atoms' densities, and is harmless there. Where mixing didn't settle, a run went on by direct minimisation, and any error from FEXCP is that first try's.", "known_errors": "Against measurements, this study's HSE06 values (r²SCAN's at metals) were off on average by 0.32 eV (28.4%) in 55 shifts of atoms at interfaces or defects (with the right sign in 50 of the 51 of 0.3 eV or more), 0.33 eV (12.1%) in 16 shifts between layers (with the right sign in 16 of the 16 of 0.3 eV or more) and 0.42 eV (42% of a typical shift of 1 eV) in 38 lines counted from another element's or from a metal's Fermi level. Our marks are 25% with nine right signs in ten for each of the first two groups, and 0.5 eV for the third. By those, the first misses. Without GeO₂'s values, whose miss led us to change Ge's PAW file, the first group was 0.29 eV (26.6%) off, and the first misses. 49 more measured values have no calculated one. A measured peak's assignment to a bonding is itself often inferred, and some were measured on another shell, as Ga's and Ge's 3d. Of the shifts in the first two groups, O's 12 were 0.50 eV (32.1%) off. As a test of the frozen core, HSE06's shifts between gas molecules were set against all-electron ΔSCF in PySCF: Al 2p was, on average over 2 shifts, 0.15 eV (12%) off; O 1s was, on average over 15 shifts, 0.02 eV (1%) off. In r²SCAN, a cell of twice the area moved six shifts in three clean stacks by up to 0.04 eV (4% of a shift of 1 eV), and a 4 × 4 mesh of k-points by up to 0.01. A shift between two layers includes this model's interface dipole. Its error can only be judged from the band offsets, which have the functional's own error too. In our DFT code's HSE06 its barrier for holes from Al₀.₂₅Ga₀.₇₅N into amorphous Al₂O₃, at its (0001) face, is 0.77 eV (77%) under the median of 2 laboratories' measurements. Over this study's defects the size checks average 0.02, 0.03 and 0.07 eV at charges 0, ±1 and ±2 (about 9, 3 and 6% of the initial-state changes), though far-reaching forms have none. At ±3 and ±4, where few have one, the correction for the defect's images averages 0.4 eV (25%). No higher charge has one, so those are the least sure. ", "notes": ["An unpaired electron splits the lines of the atoms that it lies on, and the values are of the mean."], "conventions": "A shift is positive where the binding energy is higher, and counts from a layer's mean line in the clean stack: Al 2p from that of the Al₀.₂₅Ga₀.₇₅N and O 1s from that of the amorphous Al₂O₃. A mean line is that of the layer's regular inner atoms, with their mean initial state and the mean screening of up to three of them. A shift's initial-state part is that of the core's Kohn–Sham level in the ground state, and its final-state part is the rest, which comes from how the hole is screened. Each binding energy is calculated as a difference from the same line in a gas, and put on an absolute scale by the measured Al 2p at 79.33 eV in Al(C₅H₇O₂)₃ (as given in Schaaf, Lawrence Berkeley Laboratory preprint LBL-4176, 1975, on an old scale that is probably about 0.2 eV low) and O 1s at 539.9 eV in H₂O (as given in Huang, J. Chem. Theory Comput., 20, 7990, 2024). A shift uses no measured value. The valence edge of Al₀.₂₅Ga₀.₇₅N is its bulk's, at the layer's middle in the clean stack, in each functional's own bands, and a crystal's includes spin–orbit coupling. Its distance from this cell's last filled level is our DFT code's, with r²SCAN's for PBEsol. A measurement from the Fermi level is higher by that level's height over the edge. An IAO charge is an atom's charge in our DFT code's intrinsic atomic orbitals, in HSE06, without the hole. Atoms keep their numbers in the clean stack. A depth counts from the plane that divides two layers, which an interface's own atoms can lie on either side of. Interface 1 is the Ga face, (0001), of Al₀.₂₅Ga₀.₇₅N under Al₂O₃. Interface 2 is the N face, (000-1), of Al₀.₂₅Ga₀.₇₅N under Al₂O₃. Added atoms follow the last. A change is an atom's binding energy with the defect, less its own in the clean stack. Places in Å count from the defect's centre, with z across the layers. A size check is what a cell of twice the area, relaxed again, would add to a line's initial-state part, going by the potential at that atom in our DFT code's HSE06. The values don't include it.", "mean_lines_of_the_clean_stack": [{"line": "Al 2p", "layer": "Al₀.₂₅Ga₀.₇₅N", "inner_atoms": 11, "of_which_a_hole_counts_in_the_mean": 1, "shift_eV": "the zero", "Al 2p binding energy from the valence edge of Al₀.₂₅Ga₀.₇₅N, eV": {"HSE06": 71.44, "r²SCAN": 71.99, "PBEsol": 72.3}, "standard_deviation_of_their_initial_state_shifts_in_PBEsol_eV": 0.08, "slope_of_the_layer's_initial_state_shifts_along_z_in_PBEsol_eV_per_nm": -0.04, "part of the line that is screening by the other layers, in the continuum model, eV": 0.04}, {"line": "Al 2p", "layer": "amorphous Al₂O₃", "inner_atoms": 27, "of_which_a_hole_counts_in_the_mean": 3, "shift_eV": {"HSE06": 1.28, "r²SCAN": 1.3, "PBEsol": 1.19}, "Al 2p binding energy from the valence edge of Al₀.₂₅Ga₀.₇₅N, eV": {"HSE06": 72.72, "r²SCAN": 73.29, "PBEsol": 73.49}, "standard_deviation_of_their_initial_state_shifts_in_PBEsol_eV": 0.39, "slope_of_the_layer's_initial_state_shifts_along_z_in_PBEsol_eV_per_nm": 0.51, "part of the line that is screening by the other layers, in the continuum model, eV": -0.08}, {"line": "O 1s", "layer": "amorphous Al₂O₃", "inner_atoms": 40, "of_which_a_hole_counts_in_the_mean": 3, "shift_eV": "the zero", "O 1s binding energy from the valence edge of Al₀.₂₅Ga₀.₇₅N, eV": {"HSE06": 528.96, "r²SCAN": 529.58, "PBEsol": 529.88}, "standard_deviation_of_their_initial_state_shifts_in_PBEsol_eV": 0.44, "slope_of_the_layer's_initial_state_shifts_along_z_in_PBEsol_eV_per_nm": 0.51, "part of the line that is screening by the other layers, in the continuum model, eV": -0.09}], "the_same_atoms_in_the_clean_stack": [{"atom": "Al189", "place": "2.8 Å into the amorphous Al₂O₃ from interface 1", "bonds_angstrom": {"O261": 1.795, "O234": 1.825, "O164": 1.863, "O267": 1.923, "O246": 1.96, "O233": 2.067}, "iao_charge": 1.25, "Al 2p shift, eV": {"HSE06": 0.62, "r²SCAN": 0.66, "PBEsol": 0.55}, "parts_of_PBEsol's_shift_eV": {"initial_state": 0.0, "final_state": 0.55}}, {"atom": "O164", "place": "1.1 Å into the amorphous Al₂O₃ from interface 1", "bonds_angstrom": {"Al211": 1.835, "Al189": 1.863, "Ga149": 1.914}, "bond_angles_degrees": [89, 117, 149], "iao_charge": -0.84, "O 1s shift, eV": {"HSE06": -0.61, "r²SCAN": -0.63, "PBEsol": -0.62}, "parts_of_PBEsol's_shift_eV": {"initial_state": -0.18, "final_state": -0.44}}], "with_the_defect": [{"charge": "+2", "net_spin_moment_mu_B": 0, "Fermi levels at which our DFT code's HSE06 has it lowest of the charges that stayed at the defect, in eV over the valence edge of Al₀.₂₅Ga₀.₇₅N where that layer comes nearest, in a gap of 3.71 eV": [0.0, 3.21], "place": "3.0 Å into the amorphous Al₂O₃ from interface 1", "broken_bonds_angstrom": {"Al189–O233": 2.58, "Al196–O234": 3.14, "Al203–O237": 2.55}, "atoms_with_a_hole": [{"atom": "Al189", "which": "2.2 Å from the defect's centre", "place": "2.6 Å into the amorphous Al₂O₃ from interface 1", "bonds_angstrom": {"O261": 1.734, "O234": 1.763, "O164": 1.764, "O246": 1.813}, "iao_charge": 1.32, "Al 2p shift, eV": {"HSE06": 1.77, "r²SCAN": 1.74, "PBEsol": 1.6}, "parts_of_PBEsol's_shift_eV": {"initial_state": 0.98, "final_state": 0.62}, "change_eV": {"HSE06": 1.15, "r²SCAN": 1.08, "PBEsol": 1.05}, "parts_of_PBEsol's_change_eV": {"initial_state": 0.98, "final_state": 0.07}, "size_check_eV": 0.06}, {"atom": "O164", "which": "2.5 Å from the defect's centre", "place": "1.1 Å into the amorphous Al₂O₃ from interface 1", "bonds_angstrom": {"Al189": 1.764, "Al211": 1.788, "Ga149": 2.056}, "bond_angles_degrees": [107, 113, 140], "iao_charge": -0.84, "O 1s shift, eV": {"HSE06": 0.97, "r²SCAN": 0.91, "PBEsol": 0.81}, "parts_of_PBEsol's_shift_eV": {"initial_state": 1.22, "final_state": -0.41}, "change_eV": {"HSE06": 1.58, "r²SCAN": 1.54, "PBEsol": 1.43}, "parts_of_PBEsol's_change_eV": {"initial_state": 1.4, "final_state": 0.03}, "size_check_eV": 0.06}], "near_atoms_angstrom": {"O234": [1.19, -1.64, -0.11], "Al189": [-0.5, -2.05, -0.4], "O185": [-1.41, 0.41, 1.77], "Al262": [0.11, -0.25, 2.37], "Al211": [-1.67, 0.18, -1.73], "Al275": [1.11, 1.81, -1.22], "O164": [-0.69, -1.3, -1.98], "O176": [-0.03, 2.5, 0.08], "Al204": [-1.52, 1.88, 0.81], "O165": [-0.51, 1.41, -2.18], "O232": [-2.54, 0.88, -0.3], "O246": [-2.08, -1.86, 0.47], "O154": [2.06, 0.36, -1.93], "O170": [1.24, 1.12, 2.34], "O233": [0.0, -1.97, 2.13], "Al276": [2.56, -1.19, -1.13], "Al255": [-3.08, -0.44, 0.92]}, "PBEsol's initial-state changes of the near atoms' lines, with no hole, eV": {"O234 1s": 0.87, "Al189 2p": 0.98, "O185 1s": 1.14, "Al262 2p": 0.61, "Al211 2p": 0.89, "Al275 2p": 0.79, "O164 1s": 1.4, "O176 1s": 1.22, "Al204 2p": 0.92, "O165 1s": 1.14, "O232 1s": 1.0, "O246 1s": 1.15, "O154 1s": 0.85, "O170 1s": 0.6, "O233 1s": 0.7, "Al276 2p": 0.79, "Al255 2p": 1.0}}, {"charge": "+1", "net_spin_moment_mu_B": 1, "hirshfeld_spins_in_dft's_HSE06": {"Al189": 0.18, "Al211": 0.19}, "Fermi levels at which our DFT code's HSE06 has it lowest of the charges that stayed at the defect, in eV over the valence edge of Al₀.₂₅Ga₀.₇₅N where that layer comes nearest, in a gap of 3.71 eV": [3.22, 3.34], "place": "3.0 Å into the amorphous Al₂O₃ from interface 1", "broken_bonds_angstrom": {"Al196–O234": 2.92, "Al203–O237": 2.42}, "atoms_with_a_hole": [{"atom": "Al189", "which": "2.0 Å from the defect's centre", "place": "2.8 Å into the amorphous Al₂O₃ from interface 1", "bonds_angstrom": {"O261": 1.775, "O234": 1.778, "O164": 1.823, "O246": 1.879}, "iao_charge": 1.15, "Al 2p shift, eV": {"HSE06": 0.76, "r²SCAN": 0.74, "PBEsol": 0.73}, "parts_of_PBEsol's_shift_eV": {"initial_state": 0.53, "final_state": 0.2}, "change_eV": {"HSE06": 0.13, "r²SCAN": 0.08, "PBEsol": 0.18}, "parts_of_PBEsol's_change_eV": {"initial_state": 0.52, "final_state": -0.34}, "size_check_eV": 0.02}, {"atom": "O164", "which": "2.5 Å from the defect's centre", "place": "1.0 Å into the amorphous Al₂O₃ from interface 1", "bonds_angstrom": {"Al189": 1.823, "Al211": 1.829, "Ga149": 1.947}, "bond_angles_degrees": [92, 117, 150], "iao_charge": -0.84, "O 1s shift, eV": {"HSE06": -0.12, "r²SCAN": -0.15, "PBEsol": -0.12}, "parts_of_PBEsol's_shift_eV": {"initial_state": 0.56, "final_state": -0.68}, "change_eV": {"HSE06": 0.49, "r²SCAN": 0.48, "PBEsol": 0.5}, "parts_of_PBEsol's_change_eV": {"initial_state": 0.75, "final_state": -0.25}, "size_check_eV": 0.03}], "near_atoms_angstrom": {"Al189": [-0.43, -1.9, -0.26], "Al211": [-1.53, 0.1, -1.56], "O234": [1.35, -1.79, -0.15], "Al262": [0.03, -0.18, 2.29], "Al275": [1.08, 1.76, -1.18], "O185": [-1.54, 0.51, 1.9], "O164": [-0.61, -1.42, -2.01], "O176": [-0.06, 2.54, 0.08], "Al204": [-1.55, 1.91, 0.81], "O165": [-0.5, 1.39, -2.18], "O233": [0.03, -1.91, 2.05], "O232": [-2.63, 0.95, -0.27], "O246": [-2.12, -1.82, 0.54], "O170": [1.21, 1.15, 2.34], "O154": [2.1, 0.34, -1.94], "Al276": [2.63, -1.19, -1.17], "Al255": [-3.1, -0.39, 0.97]}, "PBEsol's initial-state changes of the near atoms' lines, with no hole, eV": {"Al189 2p": 0.52, "Al211 2p": 0.39, "O234 1s": 0.18, "Al262 2p": 0.42, "Al275 2p": 0.42, "O185 1s": 0.79, "O164 1s": 0.75, "O176 1s": 0.75, "Al204 2p": 0.56, "O165 1s": 0.68, "O233 1s": 0.57, "O232 1s": 0.52, "O246 1s": 0.59, "O170 1s": 0.41, "O154 1s": 0.47, "Al276 2p": 0.31, "Al255 2p": 0.49}}, {"charge": "0", "net_spin_moment_mu_B": 0, "Fermi levels at which our DFT code's HSE06 has it lowest of the charges that stayed at the defect, in eV over the valence edge of Al₀.₂₅Ga₀.₇₅N where that layer comes nearest, in a gap of 3.71 eV": [3.35, 3.71], "place": "3.0 Å into the amorphous Al₂O₃ from interface 1", "atoms_with_a_hole": [{"atom": "Al189", "which": "1.9 Å from the defect's centre", "place": "2.9 Å into the amorphous Al₂O₃ from interface 1", "bonds_angstrom": {"O261": 1.803, "O234": 1.835, "O164": 1.89, "O246": 1.973, "O233": 2.084}, "iao_charge": 1.01, "Al 2p shift, eV": {"HSE06": -0.08, "r²SCAN": -0.07, "PBEsol": -0.03}, "parts_of_PBEsol's_shift_eV": {"initial_state": -0.06, "final_state": 0.03}, "change_eV": {"HSE06": -0.7, "r²SCAN": -0.73, "PBEsol": -0.58}, "parts_of_PBEsol's_change_eV": {"initial_state": -0.06, "final_state": -0.52}, "size_check_eV": -0.02}, {"atom": "O164", "which": "2.5 Å from the defect's centre", "place": "1.0 Å into the amorphous Al₂O₃ from interface 1", "bonds_angstrom": {"Al211": 1.834, "Al189": 1.89, "Ga149": 1.91}, "bond_angles_degrees": [87, 117, 153], "iao_charge": -0.85, "O 1s shift, eV": {"HSE06": -0.91, "r²SCAN": -0.9, "PBEsol": -0.85}, "parts_of_PBEsol's_shift_eV": {"initial_state": -0.1, "final_state": -0.75}, "change_eV": {"HSE06": -0.3, "r²SCAN": -0.28, "PBEsol": -0.23}, "parts_of_PBEsol's_change_eV": {"initial_state": 0.09, "final_state": -0.32}, "size_check_eV": -0.01}], "near_atoms_angstrom": {"Al189": [-0.32, -1.87, -0.16], "Al262": [0.07, -0.16, 1.97], "Al211": [-1.43, 0.04, -1.45], "Al275": [1.05, 1.69, -1.11], "O164": [-0.56, -1.48, -1.99], "O185": [-1.58, 0.56, 1.97], "O176": [-0.08, 2.58, 0.1], "O165": [-0.49, 1.37, -2.16], "Al204": [-1.56, 1.92, 0.82], "O234": [1.48, -2.19, -0.35], "O233": [0.13, -1.94, 1.87], "O232": [-2.64, 0.97, -0.24], "O246": [-2.13, -1.8, 0.61], "O170": [1.21, 1.18, 2.32], "O154": [2.12, 0.31, -1.94], "Al276": [2.68, -1.21, -1.19], "Al255": [-3.08, -0.37, 1.01]}, "PBEsol's initial-state changes of the near atoms' lines, with no hole, eV": {"Al189 2p": -0.06, "Al262 2p": 0.09, "Al211 2p": -0.15, "Al275 2p": 0.02, "O164 1s": 0.09, "O185 1s": 0.17, "O176 1s": 0.2, "O165 1s": 0.18, "Al204 2p": 0.07, "O234 1s": -0.07, "O233 1s": 0.11, "O232 1s": 0.03, "O246 1s": -0.1, "O170 1s": 0.06, "O154 1s": 0.1, "Al276 2p": 0.02, "Al255 2p": -0.03}}], "agreement_of_the_functionals_on_the_changes": {"margin": 0.1, "all methods": {"on_each_atom's_sign": {"agree": 5, "disagree": 0, "too_close_to_tell": 1}, "on_each_pair's_order": {"agree": 15, "disagree": 0}}, "r²SCAN against HSE06": {"on_each_atom's_sign": {"agree": 5, "disagree": 0, "too_close_to_tell": 1}, "on_each_pair's_order": {"agree": 15, "disagree": 0}, "mean_difference": -0.03, "mean_absolute_difference_as_percent_of_the_mean_size": 5.1, "mean_absolute_difference_in_changes_between_atoms_as_percent_of_their_mean_size": 3.6}, "PBEsol against HSE06": {"on_each_atom's_sign": {"agree": 6, "disagree": 0}, "on_each_pair's_order": {"agree": 15, "disagree": 0}, "mean_difference": 0.0, "mean_absolute_difference_as_percent_of_the_mean_size": 11.5, "mean_absolute_difference_in_changes_between_atoms_as_percent_of_their_mean_size": 11.8}}, "median minutes for one hole on 32 CPUs, with each functional starting from the last one's orbitals": {"PBEsol": 5.8, "r²SCAN": 5.8, "HSE06": 44.6}, "run_times": ["single points of the ground state in VASP, in PBEsol, then r²SCAN, then HSE06, 4 runs (284 to 285 atoms): 2,915 to 7,356 s each on 32 vCPUs (AMD EPYC, Intel Xeon).", "single points with a core hole in VASP, in PBEsol, then r²SCAN, then HSE06, 15 runs (284 to 285 atoms): 2,008 to 20,908 s each on 32 vCPUs (AMD EPYC, Intel Xeon).", "single points with a core hole in VASP, in PBEsol, then r²SCAN (284 atoms): 1,565 s on 32 vCPUs (Intel Xeon)."]}